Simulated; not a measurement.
{"formula": "Cs2MoBr5Cl", "space_group": "Fmm2", "property": "orbital make-up of the electronic states", "method": {"name": "r²SCAN+U+rVV10 (U = 2.7 eV on Mo), with Löwdin's projections of the states", "program": "our DFT code", "known_error": "In our tests on eleven compounds of Cr to Ni, VASP's U, which acts on other orbitals than our DFT code's, gave the d states 1 to 9 points more of the valence edge, in one made the lowest empty state another band's, and moved the d states' centre up by up to 0.4 eV and the anion's p down by up to 0.6 in the five where those were compared, while another choice of orbitals often changes a share by 10 to 60% of itself."}, "notes": ["Our DFT code projects the states on free atoms' orbitals, made orthogonal by Löwdin's method, and our own script averages over energy, so counts and shares are approximate.", "A shell's centre is the mean energy of the middle 80% of its filled states, over all its element's atoms, and its marks are the means around their 10% and 90% points. Its count includes its share of the bonds, so a formally empty shell has one too.", "Energies are from the valence-band top, and states are counted down to −17 eV. A shell may have gaps between its marks, so its centre is a mean and needn't be a level. Weight in a distant band can pull a mark far out, and the centre too.", "The U lowers the filled states of the shell that it acts on and raises the empty ones, so these figures depend on its size.", "The shares of the highest filled and the lowest empty state are means over any states that are degenerate with them. Those within 0.3 eV can differ, since a flatter band nearby can outweigh that state.", "The rest of the states lies in shells that aren't named, such as most elements' outer s, or in no orbital, as between the atoms. Most metals' empty p shells aren't projected on, so their neighbours' counts and shares take in part of that weight.", "The empty d shell of Cs isn't projected on, so the other atoms' shares take in part of that weight.", "These states are calculated without spin–orbit coupling, which would split Br 4p and Cs 5p.", "The remaining notes are on the crystal's structure and ground state.", "r²SCAN+U+rVV10 can choose the wrong magnetic order, or give one to a crystal that really has none.", "With a U, an order of the d orbitals can distort a crystal far more than it really does."], "caution": "The crystal's structure or ground state is in some doubt; see the notes after the results.", "structure": {"cell": {"a": 10.438, "b": 10.919, "c": 10.472}, "sites": [["Cs", "8b", 0.25, 0.25, 0], ["Mo", "4a", 0, 0, 0.2486], ["Br", "4a", 0, 0, 0.4918], ["Br", "8c", 0, 0.2378, 0.2494], ["Br", "8d", 0.2439, 0, 0.2508], ["Cl", "4a", 0, 0, 0.021]], "relaxed_in": "r²SCAN+U+rVV10 (U = 2.7 eV on Mo)", "starting_structure": "a calculated one from the Alexandria database"}, "values": {"filled_shells": {"Cs 5p": {"electrons_per_atom": 6.0, "centre_eV": -6.48, "lower_mark_eV": -6.6, "upper_mark_eV": -6.2}, "Mo 4d": {"electrons_per_atom": 4.5, "centre_eV": -2.95, "lower_mark_eV": null, "upper_mark_eV": -0.4}, "Br 4p": {"electrons_per_atom": 5.4, "centre_eV": -1.41, "lower_mark_eV": -3.2, "upper_mark_eV": -0.3}, "Cl 3p": {"electrons_per_atom": 5.5, "centre_eV": -2.23, "lower_mark_eV": -3.8, "upper_mark_eV": -0.7}}, "shares_within_0.3_eV_of_the_valence_band_top_percent": {"Br 4p": 79, "Mo 4d": 16, "Cl 3p": 3, "the rest": 2}, "shares_within_0.3_eV_of_the_conduction_band_bottom_percent": {"Mo 4d": 69, "Br 4p": 21, "Cl 3p": 7, "the rest": 3}, "shares_of_the_highest_filled_state_percent": {"Br 4p": 99}, "shares_of_the_lowest_empty_state_percent": {"Mo 4d": 73, "Br 4p": 16, "Cl 3p": 7, "the rest": 4}}, "ground_state": {"method": "r²SCAN+U+rVV10", "program": "our DFT code", "energy_above_hull_meV_per_atom": 2, "magnetic_order": "antiferromagnetic"}, "notes_on_the_results": {"notes": ["Part of Mo 4d lies far down, among the s bands, which pull its lower mark down to −6.4 eV, so that isn't given as a value.", "The highest energy at which Cs 5p holds most of the states is −6.38 eV, and the next band begins 2.30 eV above that.", "The remaining notes are on the crystal's structure and ground state.", "The crystal's relaxation began in space group I4mm with 9 atoms in the primitive cell, and didn't keep that symmetry.", "The electrons with a U may settle in several states, and this is the lowest that a search found in this cell.", "The gap in r²SCAN+U+rVV10 may be too narrow, but a U on Mo or W can also open a gap in a crystal that is really a metal."]}, "run_times": {"this_property": ["Our DFT code, r²SCAN+U+rVV10 single point with density of states (18 atoms, 48 k-points, 320-point k-mesh for the density of states, spin-polarised): 4.0 min on 16 vCPUs (Intel Xeon)."]}}